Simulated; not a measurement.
{"formula": "MgHfO3", "space_group": "R3c", "property": "shifts of the vibrations at Γ with pressure", "method": {"name": "harmonic modes at Γ, from force constants by perturbation theory in r²SCAN, in cells with 2% less and more volume, with the shape and atoms relaxed", "program": "The DFT code, with our own scripts for the modes and their slopes", "known_error": "In our tests on 14 insulators without moments, half of 62 measured slopes, all under 10 cm⁻¹ per GPa, were met within 0.4, and nine in ten within 1.1."}, "notes": ["A Grüneisen parameter is −d ln ν/d ln V, and a slope is that times the frequency over the bulk modulus, both at zero pressure and 0 K.", "In our tests, two codes' Grüneisen parameters differed by up to 0.15 for lines above 170 cm⁻¹, and mostly by up to 0.4 for those from 90 to 150, and none under 90 was compared. For a line near 90 cm⁻¹ that pressure softens fast, they were −5.9 and −4.4.", "Polar modes are taken at their transverse frequencies.", "The values leave out spin–orbit coupling.", "The remaining notes are on the crystal's structure and ground state.", "The gap in r²SCAN is typically 20 to 30% too narrow, by our tests."], "structure": {"cell": {"a": 5.262, "c": 14.206}, "sites": [["Mg", "6a", 0, 0, 0], ["Hf", "6a", 0, 0, 0.2106], ["O", "18b", 0.0345, 0.3618, 0.2739]], "relaxed_in": "r²SCAN", "starting_structure": "a calculated one, made by putting other elements into a structure from the Materials Project or the Crystallography Open Database and relaxing it with the learned potential PET-OMat"}, "values": {"highest_mode_slope_cm-1_per_GPa": 3.5, "highest_mode_gruneisen_parameter": 0.79, "least_gruneisen_parameter_of_modes_from_50_cm-1": 0.79, "modes": [{"frequency_cm-1": 160, "symmetry": "A2", "allowed_in": "neither Raman nor infrared", "gruneisen_parameter": 1.2, "slope_cm-1_per_GPa": 1.1, "kinetic_energy_and_motion": "Hf 81%, Mg 17%"}, {"frequency_cm-1": 172, "symmetry": "E", "allowed_in": "Raman and infrared", "gruneisen_parameter": 0.91, "slope_cm-1_per_GPa": 0.9, "kinetic_energy_and_motion": "Hf 91%"}, {"frequency_cm-1": 236, "symmetry": "A1", "allowed_in": "Raman and infrared", "gruneisen_parameter": 0.94, "slope_cm-1_per_GPa": 1.3, "kinetic_energy_and_motion": "O 48%, Hf 28%, Mg 24%"}, {"frequency_cm-1": 249, "symmetry": "E", "allowed_in": "Raman and infrared", "gruneisen_parameter": 2.05, "slope_cm-1_per_GPa": 3.0, "kinetic_energy_and_motion": "O 67%, Mg 20%"}, {"frequency_cm-1": 287, "symmetry": "E", "allowed_in": "Raman and infrared", "gruneisen_parameter": 1.46, "slope_cm-1_per_GPa": 2.5, "kinetic_energy_and_motion": "O 45%, Mg 39%, Hf 16%"}, {"frequency_cm-1": 299, "symmetry": "E", "allowed_in": "Raman and infrared", "gruneisen_parameter": 1.21, "slope_cm-1_per_GPa": 2.1, "kinetic_energy_and_motion": "O 94%"}, {"frequency_cm-1": 303, "symmetry": "A1", "allowed_in": "Raman and infrared", "gruneisen_parameter": 2.34, "slope_cm-1_per_GPa": 4.1, "kinetic_energy_and_motion": "Mg 63%, O 37%; stretches Mg–O"}, {"frequency_cm-1": 328, "symmetry": "A2", "allowed_in": "neither Raman nor infrared", "gruneisen_parameter": 2.0, "slope_cm-1_per_GPa": 3.8, "kinetic_energy_and_motion": "Mg 71%, O 16%; stretches Mg–O"}, {"frequency_cm-1": 363, "symmetry": "E", "allowed_in": "Raman and infrared", "gruneisen_parameter": 1.9, "slope_cm-1_per_GPa": 4.0, "kinetic_energy_and_motion": "Mg 72%, O 25%; stretches Mg–O"}, {"frequency_cm-1": 408, "symmetry": "E", "allowed_in": "Raman and infrared", "gruneisen_parameter": 2.51, "slope_cm-1_per_GPa": 6.0, "kinetic_energy_and_motion": "O 50%, Mg 50%; stretches Mg–O"}, {"frequency_cm-1": 410, "symmetry": "A2", "allowed_in": "neither Raman nor infrared", "gruneisen_parameter": 0.87, "slope_cm-1_per_GPa": 2.1, "kinetic_energy_and_motion": "O 86%"}, {"frequency_cm-1": 454, "symmetry": "E", "allowed_in": "Raman and infrared", "gruneisen_parameter": 1.16, "slope_cm-1_per_GPa": 3.1, "kinetic_energy_and_motion": "O 98%; stretches Hf–O"}, {"frequency_cm-1": 455, "symmetry": "A1", "allowed_in": "Raman and infrared", "gruneisen_parameter": 2.02, "slope_cm-1_per_GPa": 5.4, "kinetic_energy_and_motion": "O 98%; stretches Mg–O"}, {"frequency_cm-1": 517, "symmetry": "A2", "allowed_in": "neither Raman nor infrared", "gruneisen_parameter": 1.49, "slope_cm-1_per_GPa": 4.5, "kinetic_energy_and_motion": "O 96%; stretches Mg–O"}, {"frequency_cm-1": 527, "symmetry": "A1", "allowed_in": "Raman and infrared", "gruneisen_parameter": 1.24, "slope_cm-1_per_GPa": 3.8, "kinetic_energy_and_motion": "O 98%; stretches Hf–O"}, {"frequency_cm-1": 562, "symmetry": "E", "allowed_in": "Raman and infrared", "gruneisen_parameter": 1.36, "slope_cm-1_per_GPa": 4.5, "kinetic_energy_and_motion": "O 98%; stretches Hf–O"}, {"frequency_cm-1": 593, "symmetry": "E", "allowed_in": "Raman and infrared", "gruneisen_parameter": 1.45, "slope_cm-1_per_GPa": 5.0, "kinetic_energy_and_motion": "O 98%; stretches Hf–O"}, {"frequency_cm-1": 762, "symmetry": "A2", "allowed_in": "neither Raman nor infrared", "gruneisen_parameter": 0.79, "slope_cm-1_per_GPa": 3.5, "kinetic_energy_and_motion": "O 100%; stretches Hf–O"}], "bulk_modulus_GPa": 171, "percent_change_of_axes_for_1_percent_of_volume": {"a": 0.3, "c": 0.4}}, "ground_state": {"method": "r²SCAN", "program": "dft", "energy_above_hull_meV_per_atom": 32, "magnetic_order": "none"}, "notes_on_the_results": {"notes": ["A separate calculation of its harmonic spectrum, by frozen waves, found no imaginary mode at its own wavevectors."]}, "run_times": {"this_property": ["r²SCAN relaxation in a fixed cell, 5 runs (10 atoms, 7×7×7 k-mesh): from 8 s (3 steps) to 17 s (1 step) on 16 vCPUs, summing to 56 s.", "r²SCAN DFPT Γ-point phonons with their ground state, 3 runs (10 atoms, 108 k-points): 13 to 15 s each on 16 vCPUs (AMD EPYC), summing to 42 s.", "Together these used 26 vCPU-minutes."]}}